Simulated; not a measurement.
{"step": "CHNH* → HCN* + H*", "face": "C54-TiSi₂(111)", "about": "Part of a network of reactions for the thermal atomic layer deposition of TiSi2 on itself. The slab was cut from the crystal at rev-vdW-DF2's lattice (a = 4.805, b = 8.267, c = 8.541 Å), and is 6.9 Å thick, with its lowest 42% of atoms held and Si outermost. In rev-vdW-DF2 it had the lowest surface energy of 26 endings of 9 low-index faces that aren't polar, each in its smallest cell, at chemical potentials midway between those of the film's equilibria with its two neighbouring solids. In rev-vdW-DF2's tests of this slab with Cl, CO and an adatom, a finer k-mesh than the energies' moved an energy of adsorption by up to 0.01 eV (1.1%), a wider cell (where the site was the same) by 0.006 eV (0.5%), and more held layers by 0.04 eV (3.5%), where the percentages are of those energies' mean size. The film is taken to be this form of the crystal, though it may grow in another, or be amorphous.", "method": "Plane-wave PAW DFT in our DFT code. rev-vdW-DF2 made the structures and vibrations, from starts that learned potentials proposed, and r²SCAN+rVV10, optB88-vdW and RPBE are single points on those structures. optB88-vdW is close kin to rev-vdW-DF2, so their agreement shows little, and RPBE has no dispersion, so it binds large fragments too weakly. A star marks what is adsorbed. Each fragment is alone in its cell on a clean face, where a film that grows is crowded and rough. Energies are electronic, with no zero-point energy unless they say so. The slab is Ti24Si48, with its lowest 30 atoms held, in a cell of 1.36 nm² by 22.5 Å, with a dipole correction. Its k-mesh is 2×2 shifted for structures and 3×3 for energies, which are extrapolated from a Gaussian smearing of 0.2 eV. Each energy had a search for lower electronic states. rev-vdW-DF2's also tested for a magnet, and the other methods have spin only where it found one. Wavenumbers are with the slab held still, so by the reduced mass the stretch of a bond to one of its atoms is too low, by up to about half where that atom is much the lighter. Reactants and products are each at their lowest found, and apart, from runs that aren't among those timed here. Atoms count as bonded within 1.22 times the sum of their covalent radii plus 0.1 Å, and hollows of different stacking aren't told apart.", "search": "The learned potential PET-MAD began 18 scans and 40 guesses with the bonds half made, and refined the lowest, which it also tried at 24 other places. Another learned potential climbed from 32 copies of the lowest tops. DFT tried 3 of the lowest paths, and a lower one may exist. Moves between sites and conformers are taken to be faster than the step. One calculator jumped between all these structures, which is the likely cause of any warning on its trajectory's energy.", "known_errors": ["Against 15 barriers of small molecules on Ru, Rh, Ir and NiAl, derived from measurements (three are those of functionals that match molecular beams, one of them RPBE), the mean absolute error was 0.41 eV (46% of the mean size) in rev-vdW-DF2, 0.50 (55%) in r²SCAN+rVV10, 0.35 (39%) in optB88-vdW and 0.16 (18%) in RPBE. On average rev-vdW-DF2 put the 7 from the gas 0.56 eV (77%) too low, the 5 splittings on the surface 0.29 eV (31%) too low and the 3 recombinations 0.28 eV (22%) too high. In rev-vdW-DF2, 29 differences between them of over 0.2 eV (0.87 on average) were 58% off, and 86% had the right sign. So rev-vdW-DF2 missed our pass mark (0.2 eV and 25%, with differences under 50% off and 85% right in sign). RPBE met it. Trends between faces are barely tested. No measured case had a halogen, a precursor or a large ligand, or was on Mo or a silicide.", "A random 162 steps were searched again on PET-MAD alone, about three times as hard and from another seed. In rev-vdW-DF2 its top was over 0.1 eV lower (about 14% of a typical barrier) in 24, and that much higher in 11. Only 10 of the lower ones were converged saddles that lead to the products, and those were at most 0.5 eV lower.", "As a test of the program alone, VASP made r²SCAN+rVV10 single points on the same structures for 1099 steps of smaller fragments without spin. Its barriers differed from our DFT code's by a mean 0.004 eV (0.6% of their mean size), and by at most 0.03."], "outcome": "The top is a saddle that was converged on DFT's forces, with a negative curvature along its mode. DFT relaxations from its two sides gave the structures before and after it. Those could stop at 0.05 eV/Å, so either may be a shelf and no true minimum.", "top_above_the_reactants_eV": {"rev-vdW-DF2": 1.2, "r²SCAN+rVV10": 1.29, "optB88-vdW": 1.2, "RPBE": 1.21, "range": "0.09 eV, 7% of their mean size (0.09 eV without RPBE)"}, "reaction_energy_eV": {"rev-vdW-DF2": 0.25, "r²SCAN+rVV10": 0.39, "optB88-vdW": 0.2, "RPBE": 0.53, "range": "0.33 eV, 96% of their mean size (0.19 eV without RPBE)", "signs": "agree"}, "rates": {"about": "By transition-state theory, at kT/h over the highest in free energy of the top and the two sides, with no tunnelling, diffusion or count of equivalent paths. Where two fragments meet, a constant is per site, and is to be multiplied by both coverages. The adsorbate's atoms vibrate harmonically on a rigid slab, with imaginary modes and those under 50 cm⁻¹ raised to that, which understates the entropy of what is loosely bound.", "°C": [200, 300, 400], "forward": {"rev-vdW-DF2_zero_point_change_to_the_top_eV": -0.2, "rev-vdW-DF2_prefactor_over_the_top_at_300_°C_per_s": "9.2e+12", "log10_rate_constant_per_s": {"rev-vdW-DF2": [2.3, 4.2, 5.6], "r²SCAN+rVV10": [1.4, 3.5, 4.9], "optB88-vdW": [2.3, 4.2, 5.6], "RPBE": [2.2, 4.1, 5.5], "range": [0.9, 0.7, 0.7], "range_without_RPBE": [0.9, 0.7, 0.7]}}, "backward": {"rev-vdW-DF2_zero_point_change_to_the_top_eV": -0.06, "rev-vdW-DF2_prefactor_over_the_top_at_300_°C_per_s": "1.1e+13", "log10_rate_constant_per_s": {"rev-vdW-DF2": [3.6, 5.3, 6.5], "r²SCAN+rVV10": [4.1, 5.7, 6.8], "optB88-vdW": [2.9, 4.7, 6.0], "RPBE": [6.5, 7.7, 8.5], "range": [3.6, 3.0, 2.5], "range_without_RPBE": [1.2, 1.0, 0.8]}}}, "in_rev-vdW-DF2": {"apart": {"CHNH*": "C to 1 Si and 1 Ti; N to 1 Si and 1 Ti", "HCN*": "C to 1 Si and 1 Ti; N to 1 Si and 2 Ti", "H*": "H to 1 Si and 1 Ti"}, "along_the_path": {"before": {"eV_against_the_top_on_the_structures_mesh": -1.2, "parting_N3–H4_Å": 1.02, "bonded": "C to 1 Si and 1 Ti; N to 1 Si and 1 Ti"}, "top": {"eV_against_the_top_on_the_structures_mesh": 0.0, "parting_N3–H4_Å": 1.61, "bonded": "C to 1 Si and 1 Ti; N to 1 Si and 1 Ti; H to 1 Si and 1 Ti"}, "after": {"eV_against_the_top_on_the_structures_mesh": -0.22, "parting_N3–H4_Å": 2.22, "bonded": "C to 1 Si and 1 Ti; N to 1 Si and 1 Ti; H to 1 Si and 2 Ti"}}, "at_the_top": {"bonds_to_the_slab_Å": {"C1–Si(s)": [1.87], "C1–Ti(s)": [2.36], "N3–Si(s)": [1.8], "N3–Ti(s)": [2.3], "H4–Si(s)": [1.71], "H4–Ti(s)": [1.95]}, "own_bonds_Å": {"C1–H2": 1.1, "C1–N3": 1.34}, "bader_charge_e": -2.08, "bader_charges_e": {"C1": -0.38, "H2": 0.06, "N3": -1.43, "H4": -0.33}, "work_function_eV": {"clean": 4.68, "with_it": 4.67}, "d_band_centre_of_the_bonded_atoms_when_clean_eV": 1.13, "largest_move_of_a_slab_atom_Å": 0.47, "wavenumbers_cm-1": "605i 264 355 428 462 614 724 747 1090 1199 1241 2977", "structure_Å": "C1 0.00 0.00 1.19; H2 -0.45 0.59 2.01; N3 1.32 0.13 0.98; H4 1.63 1.61 0.42; Ti(s) 0.36 0.99 -0.93; Si(s) -1.05 -1.08 0.10; Si(s) 2.15 -0.71 -0.39; Si(s) 1.55 3.27 0.04"}}, "run_times": ["a search for a fragment's poses with the learned potential PET-MAD (76 atoms): 153 s on 16 vCPUs (AMD EPYC).", "a search for a step's saddles with the learned potential PET-MAD (76 atoms): 1,200 s on 16 vCPUs (AMD EPYC).", "rev-vdW-DF2 search for a saddle and its ends in our DFT code, with the learned potential PET-MAD choosing the steps (76 atoms): 655 s on 16 vCPUs (AMD EPYC).", "rev-vdW-DF2 relaxation of a slab in our DFT code (72 atoms): 25 s on 16 vCPUs (AMD EPYC).", "rev-vdW-DF2 single point on a slab in our DFT code, with a search for lower electronic states, 3 runs (72 to 76 atoms): 15 to 297 s each on 16 vCPUs (AMD EPYC).", "r²SCAN+rVV10 single point on a slab in our DFT code, with a search for lower electronic states, 2 runs (72 to 76 atoms): 68 to 150 s each on 16 vCPUs (AMD EPYC).", "optB88-vdW single point on a slab in our DFT code, with a search for lower electronic states, 2 runs (72 to 76 atoms): 23 to 60 s each on 16 vCPUs (AMD EPYC).", "RPBE single point on a slab in our DFT code, with a search for lower electronic states, 2 runs (72 to 76 atoms): 31 to 40 s each on 16 vCPUs (AMD EPYC).", "searches for saddles and their ends with a learned potential, and not DFT (76 atoms): 30 s on one shared H100.", "rev-vdW-DF2 force constants of an adsorbate by finite differences in our DFT code (76 atoms): 330 s on 16 vCPUs (AMD EPYC)."]}